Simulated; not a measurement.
{"formula": "Ba2HfO4", "space_group": "I4/mmm", "property": "point defect", "of": {"defect": "interstitial H"}, "method": {"name": "HSE06 supercell at one k-point, with the atoms held where r²SCAN left them after a search in PBEsol, and corrected for its size", "program": "VASP 6.6.1, with our DFT code for the band gap and the permittivities, and pydefect 0.10.1 for the correction", "known_error": "Hydrogen's levels were 0.09 eV from measured ones on average in eight semiconductors, though in wide gaps it came out deep where a shallow state is also seen."}, "notes": ["Charges from +1 to −1 were calculated, in a supercell of 63 atoms whose images lie 11.1 Å apart. There, at one mean-value k-point, away from Γ, VASP relaxed twelve defect structures with PBEsol, and then, with r²SCAN, the best at each charge that the defect held. A relaxation stops, often at its first step in the second functional, once it is predicted to gain under 4 meV more in the first or 8 meV in the second, and that gain is counted. One that runs out of steps may have up to 50 meV left. The size correction (after Kumagai and Oba) uses a static permittivity of 19 to 34 by axis.", "VASP then ran HSE06 on four of the defect's structures and on the perfect cell, with the atoms held. Those are the states that were stable in r²SCAN or might become so, and the hybrid hasn't tested any other charge. The valence-band top is the perfect cell's highest level, moved by r²SCAN's step from its k-point to the true top, and the gap of 4.9 eV is HSE06's by our DFT code. These values leave out spin–orbit coupling, which hardly changes the ground state's gap.", "Only its likeliest places were calculated, so a lower one may have been missed. Only the nearest neighbours are listed, so longer bonds may be left out.", "The remaining notes are on the crystal's structure and ground state.", "The gap in r²SCAN is typically 20 to 30% too narrow, by our tests."], "caution": "Some of these results are doubtful; see the notes after them.", "values": {"host_band_gap_eV": 4.85, "stable_charges": [1, -1], "transition_levels": [{"charges": "+1/-1", "above_valence_band_eV": 3.31, "below_conduction_band_eV": 1.54}]}, "structure": {"cell": {"a": 4.166, "c": 13.482}, "sites": [["Ba", "4e", 0, 0, 0.3524], ["Hf", "2a", 0, 0, 0], ["O", "4c", 0, 0.5, 0], ["O", "4e", 0, 0, 0.1561]], "relaxed_in": "r²SCAN", "starting_structure": "a calculated one from the Materials Project"}, "ground_state": {"method": "r²SCAN", "program": "our DFT code", "energy_above_hull_meV_per_atom": 0, "magnetic_order": "none"}, "notes_on_the_results": {"notes": ["As the Fermi level rises through the gap, the defect's charge goes from +1 to −1. (+1/−1) lies 3.31 eV above the valence-band top and 1.54 eV below the conduction-band bottom. It takes more than one electron at once (negative U), and there the charge 0 lies 1.12 eV higher.", "Counting from the valence-band top, the study from r²SCAN's energies, in the same gap, has (+1/−1) at 3.23 eV.", "At a charge of +1, it has 1 O at 0.96 Å. At a charge of −1, it has 4 Ba at 2.46 Å and 4 O at 2.71 Å.", "HSE06 often makes so wide a gap too narrow, by a few tenths of an eV or, in the widest, by over 2 eV, so levels may lie further from one edge or both than is given, and one just inside the true gap may be missed."]}, "run_times": {"this_property": ["Our DFT code, r²SCAN single point (7 atoms, 72 k-points): 5 s on 4 vCPUs (AMD EPYC).", "Our DFT code, HSE06 single point with band energies (7 atoms, 75 k-points, bands at 6 k-points): 46 s on 16 vCPUs (AMD EPYC).", "Our DFT code, r²SCAN single point with band energies (7 atoms, 147 k-points, bands at 4 k-points): 6 s on 4 vCPUs (AMD EPYC).", "Our DFT code, r²SCAN DFPT Γ-point phonons, permittivity and Born charges with their ground state (7 atoms, 72 k-points, further k-points of its own for the field's response): 35 s on 4 vCPUs (AMD EPYC).", "pydefect, finite-size charge corrections, 20 runs: 2 to 3 s each on 4 vCPUs, summing to 46 s.", "Its runs, timed or not, include those on the perfect crystal, and the semilocal search for the defect's structures."]}}